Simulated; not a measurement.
{"formula": "ScRhSn", "space_group": "P-62m", "property": "electric field gradients and quadrupole couplings", "method": {"name": "r²SCAN", "program": "dft", "known_error": "In our tests on 74 crystals, 83 quadrupole couplings of various elements lay typically 10% from the measured ones, and within 25% four times in five, though small ones can be far off."}, "notes": ["The gradients are for atoms at rest. Vzz is the tensor's principal value of largest size. A coupling is the size of eQVzz/h, for the isotope's tabulated quadrupole moment Q (Stone, IAEA, INDC(NDS)-0833, 2021). A site's number counts its element's sites in the structure's order.", "Spin–orbit coupling is left out, which can move the gradients at and beside Sn. In our tests it moved some heavy elements' by next to nothing, and Bi's in Bi₂Se₃ by over half."], "caution": "Some of these results are doubtful; see the notes after them.", "values": {"sites": {"Sc": {"Vzz_1e21_V_per_m2": 1.46, "asymmetry": 0.26, "Vzz_axis": "at right angles to c (towards a neighbouring Rh)", "isotope": "45Sc", "quadrupole_coupling_size_MHz": 7.75, "highest_NQR_line_MHz": 1.65}, "Rh1": {"Vzz_1e21_V_per_m2": 9.0, "asymmetry": 0.0}, "Rh2": {"Vzz_1e21_V_per_m2": 14.9, "asymmetry": 0.0}, "Sn": {"Vzz_1e21_V_per_m2": 13.8, "asymmetry": 0.43}}}, "structure": {"cell": {"a": 7.545, "c": 3.406}, "sites": [["Sc", "3f", 0.3933, 0, 0], ["Rh", "1a", 0, 0, 0], ["Rh", "2d", "1/3", "2/3", 0.5], ["Sn", "3g", 0.7228, 0, 0.5]], "relaxed_in": "r²SCAN", "starting_structure": "a calculated one from the Alexandria database"}, "ground_state": {"method": "r²SCAN", "program": "dft", "energy_above_hull_meV_per_atom": 0, "magnetic_order": "none"}, "notes_on_the_results": {"notes": ["At Rh1, Rh2 and Sn, a coarser mesh of k-points may change the gradient by up to a quarter, or by 0.04 × 10²¹ V/m² where it is small."]}, "run_times": {"this_property": ["r²SCAN single point with electric field gradients (9 atoms, 2,904 k-points): 14 s on 16 vCPUs (AMD EPYC).", "r²SCAN single point with electric field gradients (9 atoms, 1,539 k-points): 36 s on 4 vCPUs (AMD EPYC).", "Together these used 6.1 vCPU-minutes."]}}